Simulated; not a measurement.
{"formula": "Ru6ZnP4", "space_group": "P-6m2", "property": "plasma frequency and Fermi velocity", "method": {"name": "r²SCAN", "program": "The DFT code and BoltzTraP2 26.3.1", "known_error": "In our tests on 28 metals, its plasma frequencies missed the measured ones by 13% in the median and were mostly too high, most of all in the magnets Fe and FeSn, at 1.7 and 2.6 times the measured."}, "notes": ["BoltzTraP2 interpolated the bands from 294 irreducible k-points. The sums over the Fermi surface are at 300 K, without spin–orbit coupling. The plasma frequency is Drude's, unscreened. All electrons are taken to have one mean free path λ, which isn't calculated. Correlations that make electrons heavier are left out."], "structure": {"cell": {"a": 7.007, "c": 3.476}, "sites": [["Ru", "3j", 0.5379, 0.4621, 0], ["Ru", "3k", 0.1908, 0.8092, 0.5], ["Zn", "1a", 0, 0, 0], ["P", "1c", "1/3", "2/3", 0], ["P", "3k", 0.8132, 0.1868, 0.5]], "relaxed_in": "r²SCAN", "starting_structure": "a calculated one from the Alexandria database"}, "values": {"plasma_frequency_eV": 2.93, "rms_fermi_velocity_1e5_m_per_s": 3.2, "resistivity_times_mean_free_path_1e-16_ohm_m2": 18.8, "lowest_plasma_frequency_eV": 2.34, "highest_plasma_frequency_eV": 3.85, "resistivity_times_mean_free_path_along_best_axis_1e-16_ohm_m2": 11.0, "resistivity_times_mean_free_path_along_worst_axis_1e-16_ohm_m2": 29.0}, "ground_state": {"method": "r²SCAN", "program": "dft", "energy_above_hull_meV_per_atom": 46, "magnetic_order": "none"}, "notes_on_the_results": {"notes": ["The plasma frequency is 2.34 eV in the ab plane and 3.85 along c, with a root mean square of 2.93. On their own k-mesh, these sums have 0.43 states per eV and atom at the Fermi level.", "The resistivity times λ is 29.0 × 10⁻¹⁶ Ω m² in the ab plane and 11.0 along c, with a harmonic mean of 18.8."]}, "run_times": {"this_property": ["r²SCAN single point with band energies (11 atoms, 396 k-points, bands at 56 k-points): 21 s on 4 vCPUs (AMD EPYC).", "r²SCAN single point with band energies, 4 runs (11 atoms, 396 k-points): from 11 s (bands at 294 k-points) to 29 s (bands at 320 k-points) on 16 vCPUs, summing to 75 s.", "BoltzTraP2, band interpolation and Boltzmann transport, 3 runs (11 atoms, 5 bands): from 3 s (56 irreducible k-points) to 4 s (294 irreducible k-points) on 4 vCPUs (AMD EPYC), summing to 11 s.", "Together these used 22 vCPU-minutes."]}}